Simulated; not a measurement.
{"formula": "CaTaO2N", "space_group": "Pmc2_1", "property": "Bader charges", "method": {"name": "r²SCAN, with Bader's analysis of the density", "program": "our DFT code", "known_error": "In our tests on over 100 crystals, our DFT code's and VASP's mean charges of an element differed by 0.01 e in the median, and by about 0.3 e at most, in perchlorates, where our DFT code's match a calculation with all the electrons."}, "notes": ["A Bader charge is not an oxidation state: in a salt it's usually smaller, and in an alloy it also counts how the atoms share the space.", "Our own script averages the atoms' charges, and gives any maximum of the density on a bond between two like atoms of a non-metal or metalloid to those atoms.", "The values leave out spin–orbit coupling.", "The remaining notes are on the crystal's structure and ground state.", "The gap in r²SCAN is typically 20 to 30% too narrow, by our tests."], "caution": "The crystal's structure or ground state is in some doubt; see the notes after the results.", "values": {"mean_charges_e": {"Ca": 1.58, "Ta": 2.83, "O": -1.38, "N": -1.65}, "mean_basin_volumes_Å3": {"Ca": 11.6, "Ta": 9.4, "O": 13.0, "N": 14.3}}, "structure": {"cell": {"a": 7.788, "b": 5.559, "c": 5.667}, "sites": [["Ca", "2a", 0, 0.2352, 0], ["Ca", "2b", 0.5, 0.2565, 0.0825], ["Ta", "4c", 0.2543, 0.2645, 0.5469], ["O", "2a", 0, 0.329, 0.5475], ["O", "2b", 0.5, 0.1531, 0.5026], ["O", "4c", 0.2034, 0.0378, 0.2348], ["N", "4c", 0.2953, 0.4643, 0.8154]], "relaxed_in": "r²SCAN", "starting_structure": "a calculated one from the Materials Project"}, "ground_state": {"method": "r²SCAN", "program": "our DFT code", "energy_above_hull_meV_per_atom": 1, "magnetic_order": "none"}, "notes_on_the_results": {"notes": ["The remaining notes are on the crystal's structure and ground state.", "Learned potentials relaxed some other structures of this formula and put them higher, and DFT didn't calculate them, so one may still be lower."]}, "run_times": {"this_property": ["Our DFT code, r²SCAN single point with Bader charges (20 atoms, 150 k-points): 39 s on 4 vCPUs (AMD EPYC)."]}}